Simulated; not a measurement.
{"formula": "BiMnSbO6", "space_group": "P-31c", "property": "electric field gradients and quadrupole couplings", "method": {"name": "r²SCAN+U (U = 1.7 eV on Mn)", "program": "dft", "known_error": "In our tests on 74 crystals, none a known magnet or with a U, 83 quadrupole couplings lay typically 10% from the measured ones, but small ones can be far off, and in four salts with nearly degenerate d orbitals Fe's Mössbauer splittings were mostly 1.6 to 3 times too large."}, "notes": ["The gradients are for atoms at rest. Vzz is the tensor's principal value of largest size. A coupling is the size of eQVzz/h, for the isotope's tabulated quadrupole moment Q (Stone, IAEA, INDC(NDS)-0833, 2021, and for Bi arXiv:2503.19488). The gradients are calculated with harder PAW data than usual, which can change the gradients at elements other than Bi by about a tenth.", "Spin–orbit coupling is left out, which can move the gradients at and beside Bi and Sb. In our tests it moved some heavy elements' by next to nothing, and Bi's in Bi₂Se₃ by over half.", "The gradients are those of the magnetic state, whose order, uneven filling of the orbitals or slight distortion can give a site a gradient or an asymmetry that the structure's symmetry forbids. Where it makes a site's atoms differ, the largest is given. An NQR line leaves out the hyperfine field of that order, which would split it.", "The remaining notes are on the crystal's structure and ground state.", "In our tests on oxides, the gap in r²SCAN with a U missed measured ones by 0.5 eV on average, and was about as often too wide as too narrow.", "With spin–orbit coupling a gap in r²SCAN+U is usually too narrow, so it needn't be nearer the real one than the gap without.", "r²SCAN+U can choose the wrong magnetic order, or give one to a crystal that really has none."], "caution": "The crystal's structure or ground state is in some doubt; see the notes after the results.", "structure": {"cell": {"a": 5.138, "c": 9.971}, "sites": [["Bi", "2b", 0, 0, 0], ["Mn", "2c", "1/3", "2/3", 0.25], ["Sb", "2d", "2/3", "1/3", 0.25], ["O", "12i", 0.0112, 0.3765, 0.1426]], "relaxed_in": "r²SCAN+U (U = 1.7 eV on Mn)", "starting_structure": "a guess, made by putting other elements into another crystal's structure, and relaxing or resizing it with learned potentials"}, "values": {"sites": {"Bi": {"Vzz_1e21_V_per_m2": -11.4, "asymmetry": 0.0, "Vzz_axis": "along c", "isotope": "209Bi", "quadrupole_coupling_size_MHz": 117, "highest_NQR_line_MHz": 19.5}, "Mn": {"Vzz_1e21_V_per_m2": 0.35, "asymmetry": 0.09, "isotope": "55Mn", "quadrupole_coupling_size_MHz": 2.8, "highest_NQR_line_MHz": 0.84}, "Sb": {"Vzz_1e21_V_per_m2": 5.25, "asymmetry": 0.01, "isotope": "121Sb", "quadrupole_coupling_size_MHz": 68.9, "highest_NQR_line_MHz": 20.7}, "O": {"Vzz_1e21_V_per_m2": -9.23, "asymmetry": 0.23, "isotope": "17O", "quadrupole_coupling_size_MHz": 5.72, "highest_NQR_line_MHz": 1.7}}}, "ground_state": {"method": "r²SCAN+U", "program": "dft", "energy_above_hull_meV_per_atom": 0, "magnetic_order": "antiferromagnetic"}, "notes_on_the_results": {"notes": ["By Löwdin's projections, Bi's p orbital along the axis of Vzz holds 0.51 electrons, and the two across it 0.46 each on average. These counts move charge from anions to cations, so they compare only between sites with like neighbours, and to about 0.03 electron. In our tests an imbalance of under 0.2 electron followed the gradient poorly.", "The remaining notes are on the crystal's structure and ground state.", "The ground state's band edges weren't searched for again with spin–orbit coupling, so its gap with that may be too wide."]}, "run_times": {"this_property": ["r²SCAN+U single point with electric field gradients (36 atoms, 128 k-points, spin-polarised, 800 eV cutoff): 1.9 min on 16 vCPUs (AMD EPYC).", "r²SCAN+U single point (36 atoms, 128 k-points, spin-polarised): 61 s on 16 vCPUs (AMD EPYC).", "Together these used 47 vCPU-minutes."]}}